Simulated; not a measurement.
{"material": "amorphous Al₇₂Si₂₈ oxide", "nominal_atomic_percent": {"Al": 27.27, "O": 62.12, "Si": 10.61}, "how_its_cells_were_made": "The learned potential PET-MAD-S 1.6 cooled 6 melts of about 102 atoms (starting temperature 3600 to 4300 K) at 78 to 94 K/ps, with its pressure corrected to DFT's, to 45% of their starting temperature, and then to 300 K in a few ps. VASP, in r²SCAN+rVV10 without spin, then relaxed each glass's atoms and volume at 0 K. Springs kept the hot anions from pairing. So fast a quench leaves more disorder than a real glass has, and the composition may really crystallise or unmix.", "cell": "Number 6 of 6. One cell's values scatter about the glass's.", "atoms_in_the_cell": {"Al": 28, "O": 64, "Si": 11}, "structure": {"method": "A learned potential's quench, last relaxed in r²SCAN+rVV10 by our DFT code.", "cubic_cell_side_angstrom": 10.436, "positions_angstrom": {"Al": [[4.76, 3.97, 2.26], [8.57, 5.26, 6.89], [8.46, 2.71, 9.01], [5.9, 9.04, 7.78], [0.46, 2.7, 3.26], [10.08, 1.28, 0.47], [9.76, 0.3, 3.93], [3.43, 3.24, 4.87], [1.08, 6.51, 5.93], [5.7, 8.9, 0.51], [9.18, 7.71, 4.07], [4.98, 6.79, 2.84], [10.02, 8.46, 1.57], [1.39, 8.73, 7.34], [8.81, 8.28, 6.71], [7.46, 6.31, 1.84], [4.07, 2.08, 9.52], [2.71, 9.09, 1.97], [8.88, 6.51, 9.54], [6.25, 3.48, 5.29], [8.2, 9.65, 10.37], [4.59, 1.38, 6.64], [10.39, 0.65, 7.55], [3.17, 7.81, 4.56], [1.07, 2.67, 9.09], [9.93, 4.67, 0.9], [3.52, 3.93, 7.63], [6.41, 6.62, 5.19]], "O": [[6.82, 10.17, 1.2], [4.5, 3.8, 9.33], [9.77, 9.16, 3.32], [9.21, 1.51, 2.81], [0.52, 2.5, 7.34], [6.55, 5.96, 3.36], [9.67, 10.09, 0.91], [6.68, 9.09, 9.43], [3.76, 2.77, 1.58], [6.89, 2.33, 1.86], [0.95, 2.06, 1.64], [8.67, 4.15, 8.13], [6.09, 7.46, 1.44], [7.8, 7.73, 5.14], [1.89, 4.3, 8.75], [1.07, 6.78, 7.79], [4.75, 6.96, 4.7], [0.06, 5.76, 9.91], [10.33, 3.09, 4.85], [5.79, 4.73, 1.07], [5.3, 1.14, 10.26], [3.34, 1.44, 5.2], [10.05, 9.28, 7.58], [6.16, 5.72, 9.03], [4.57, 7.84, 8.74], [2.2, 9.08, 8.83], [4.71, 3.33, 6.29], [2.89, 0.36, 1.88], [9.01, 7.01, 2.48], [2.34, 7.81, 6.12], [9.98, 3.1, 10.21], [8.17, 1.15, 10.18], [8.63, 1.41, 7.68], [3.7, 5.42, 2.49], [7.58, 3.06, 4.27], [7.04, 5.05, 5.94], [8.91, 0.43, 5.41], [1.88, 6.24, 4.22], [1.01, 5.07, 1.82], [3.48, 2.06, 7.89], [0.96, 1.0, 4.06], [6.91, 3.13, 9.77], [3.97, 5.61, 7.43], [6.44, 1.63, 6.15], [8.6, 6.83, 7.79], [1.43, 0.03, 6.48], [2.43, 1.99, 10.14], [2.63, 6.63, 9.91], [2.25, 3.95, 6.12], [2.14, 3.63, 3.57], [8.92, 8.02, 0.02], [10.16, 7.59, 5.54], [10.34, 5.09, 6.28], [7.44, 9.6, 6.97], [3.91, 8.88, 0.44], [2.59, 9.48, 4.23], [6.02, 7.36, 6.95], [3.72, 7.98, 2.81], [4.95, 3.56, 3.95], [4.8, 10.21, 7.21], [8.29, 5.48, 0.47], [1.28, 8.29, 1.48], [9.27, 3.82, 2.35], [0.33, 1.01, 9.25]], "Si": [[2.55, 1.77, 1.33], [8.14, 2.75, 2.85], [0.62, 3.61, 6.14], [5.91, 4.38, 9.93], [1.46, 5.87, 9.07], [3.18, 8.13, 9.61], [5.14, 6.48, 7.99], [7.75, 0.71, 6.49], [6.71, 1.32, 0.59], [2.11, 0.34, 5.02], [2.12, 5.2, 2.95]]}}, "density": {"method": "The volume that VASP's r²SCAN+rVV10 gave after the learned potential's quench.", "known_error": "It was 4% from the measured density (root mean square) in 45 oxide glasses and dense films.", "g_per_cm3": 3.05}, "thermal_conductivity": {"method": "Calculated by the harmonic theory of Allen and Feldman, in r²SCAN+rVV10 without spin, by our plane-wave PAW DFT code. That relaxed the cell's atoms again at its volume, to 0.003 eV/Å, and found its force constants by perturbation theory, at 500 eV and Γ. They were interpolated to 4×4×4 wavevectors, with the long-ranged forces of the Born charges. A mode's diffusivity sums its couplings to the others by the heat flux, and we gave that sum's delta function a Gaussian's standard deviation of 1.5 meV, which is four spacings of the lower half of the modes. The modes have Bose–Einstein statistics, and the structure is frozen at every temperature. Anharmonicity, the long free paths of sound waves, any electrons' heat and a film's interfaces are left out.", "known_error": "It usually reads low, and it failed its check on films. For about 55 bulk oxide glasses at room temperature, it gave a median 0.8 of the measured value, and 0.65 to 1.1 for eight in ten. About a quarter of those were measured as diffusivities, which we multiplied by our own heat capacities. For 19 oxide and nitride films the median was 0.8 too, but that range was 0.5 to 1.6, and it predicted the changes between one laboratory's films no better than assuming none. In–Zn and In–Ga–Zn oxides read 0.45 to 0.75, and no oxide of Hf or Zr could be checked. Other temperatures are nearly unchecked, and the cold values can be much lower still, as Si₃N₄'s was at 100 K.", "at_300_k_w_per_m_k": 1.39, "along_x_y_and_z_at_300_k_w_per_m_k": [1.38, 1.36, 1.43], "by_temperature_w_per_m_k": {"100 K": 0.539, "150 K": 0.849, "200 K": 1.09, "250 K": 1.26, "300 K": 1.39, "400 K": 1.56, "500 K": 1.66, "600 K": 1.72}}, "dielectric_response": {"method": "Perturbation theory in r²SCAN+rVV10 by our DFT code, on a shifted 2×2×2 mesh, with the ions' part from the harmonic modes at Γ. One soft mode can dominate that part in a cell.", "known_error": "These weren't themselves checked against measurements. In 356 oxide cells both constants were a median 2% above those of a method in VASP, whose static constant erred by about 25% against measured oxides. That one was 1.6 to 1.8 times too high for five of nine films with much La or Zr, and only 0.4 to 0.6 of the four highest measured constants, those of Nb₂O₅, SrTa₂O₆, LaLuO₃ and a bismuth borate.", "electronic_dielectric_constant": 2.72, "static_dielectric_constant": 9.33, "mean_born_charges_e": {"Al": 2.84, "O": -1.8, "Si": 3.21}}, "run_times": ["r²SCAN+rVV10 relaxation, perturbation theory with a field and Allen–Feldman sums in our DFT code (103 atoms): 363 s on 16 vCPUs (AMD EPYC)."]}